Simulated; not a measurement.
{"property": "how strain changes a hop's barrier", "host": "4H-SiC", "formula": "SiC", "defect": "Ge on a site of Si paired with a vacancy of Si", "symbol": "Ge_Si–v_Si", "method": "Plane-wave PAW DFT, in a supercell of 160 sites with one k-point away from Γ, Gaussian smearing of 0.01 eV and no symmetry, at 0 K and without vibrations, dispersion or spin–orbit coupling. The starts are the lowest form and the highest saddle of the lowest path for long-range travel that a search with elastic bands had found in r²SCAN, without strain and with an older build. That path keeps the vacancy within 4.4 Å of the guest. r²SCAN relaxed the atoms to 0.005 eV/Å without strain, and to 0.01 at each strain of the series. The saddle, to twice those forces, came from a minimum-mode search that tested its curvature and order once but not its ends, and was mostly followed by relaxations across that mode and our own Newton steps along it. HSE06 and PBEsol each moved the atoms again, without strain. Each method has its own lattice and elastic constants, and its cutoff's middle is 450 eV in r²SCAN, 390 eV in HSE06 and 390 eV in PBEsol. Each relaxed cell was searched for lower electronic states, with an open shell's net spin held. A strained one starts from the unstrained structure and magnetic order, so another form may come lower under strain. Dipoles come from the stress less the perfect supercell's, averaged over the defect's own symmetry. Charged formation energies have Kumagai and Oba's correction, with r²SCAN's static permittivity and its slope in the strain. Their dipoles take the band edge's own slope, in place of the program's estimated offset. A barrier is a plain difference of energies.", "known_error": "This kind missed its check against measurements. The main methods missed five measured migration volumes, all small, by 93% of their mean size on average. Only one was in a host with a gap, germanium, where r²SCAN has the right sign but over twice the size. No saddle's anisotropy was checked. A migration volume can depend on the supercell's size, mostly in oxides and Ge. In r²SCAN a larger supercell changed 13 of 77 migration volumes by over 10% and 0.5 Å³, with a median of 19% among those. Ten of them were among the 32 in oxides, and two among the five in Ge.", "definitions": "Strain and stress are positive in tension. The conventional cell's a lies along x and its b in the plane of x and y, and tensors are listed as xx, yy, zz, yz, xz and xy. The elastic dipole is minus the formation energy's slope in the strain, with the atoms' chemical potentials fixed. The relaxation volume is that energy's slope in the pressure, where 1 Å³ is 6.24 meV/GPa. It's the crystal's change of volume at a fixed number of sites. An atom's listed neighbours are only its nearest, and may leave out bonds that are over about a tenth longer. So these volumes and the series leave out the new site that a vacancy's atom may take elsewhere, which its formation volume and enthalpy would include. A charged defect's values depend on where its electrons go, and have the Fermi level tied to the valence band's top unless they name the conduction band. Where a strain splits either edge, dipoles and slopes take its mean. The barrier is the saddle's energy over the lowest form's, which needn't lie beside it, and leaves out the defect's formation. The migration dipole is the saddle's less the mean over the lowest form's orientations, and a positive migration volume means that pressure raises the barrier. Under biaxial strain the crystal is a film on the named plane with a free face, and under uniaxial stress a bar along the named direction with free sides, both by linear elasticity. Slopes are for the printed orientation under each equivalent plane or direction. The series takes at each sign the one that lowers the energy most, as if the defect could turn, and does so for the form and the saddle separately, so it gives the easiest copy of this hop, which needn't be enough for long-range travel. The barrier's slopes hold only while a strain splits the lowest form's orientations by less than kT.", "notes": ["Another saddle on the path lay within 0.15 eV of this one, and could become the highest under strain.", "Another form lay within 0.15 eV of the lowest, and could fall below it under strain.", "At the charge -2: In the search this pair lay above its separated parts at every Fermi level, so it isn't bound, and would last only while they can't move.", "This charge needn't be the stable one at a given Fermi level.", "Without strain, one such path runs only within one plane, or any equivalent one, and the search found none as low that spreads further.", "All the methods share a supercell and k-point that needn't have the host's symmetry. Where an unpaired electron has nearly equal orbitals to choose from, that can pick one or turn the dipole."], "host_crystal": {"space_group": "P6_3mc", "a_b_c_Å": {"r²SCAN": [3.078, 3.078, 10.077], "HSE06": [3.073, 3.073, 10.056], "PBEsol": [3.078, 3.078, 10.075]}, "volume_per_atom_Å3": {"r²SCAN": 10.33, "HSE06": 10.28, "PBEsol": 10.33}, "bulk_modulus_GPa": {"r²SCAN": 227, "HSE06": 233, "PBEsol": 222}, "elastic_constants_in_r²SCAN_GPa": {"C11": 524, "C12": 108, "C13": 51, "C33": 573, "C44": 172, "C66": 208}, "band_gap_eV": {"r²SCAN": 2.61, "HSE06": 3.15, "PBEsol": 2.12}, "gap_under_pressure_meV_per_GPa": {"r²SCAN": 2.2, "HSE06": 2.4, "PBEsol": 1.1}}, "lowest_form": {"charge": -2, "net_spin_μB": 2, "structure_in_r²SCAN": {"point_group_within_0.04_Å": "1", "in_words": "One Ge has 4 C at 1.95 to 1.97 Å, and lies on a site of Si, which in the perfect crystal has 4 neighbours at a mean 1.89 Å. A site of Si, which in the perfect crystal has 4 neighbours at a mean 1.89 Å, is empty, with 4 C at 2.04 to 2.07 Å from its middle. The largest moments, in μB, are 0.50 on C, 0.47 on C and 0.26 on C.", "nearest_atoms_Å": ["Ge -1.53 0.89 1.26", "C -1.54 -0.95 0.61", "C 0.06 1.81 0.62", "C -3.14 1.81 0.61", "C -1.54 0.89 3.22", "C 1.53 -0.87 0.79", "C 1.53 -2.82 -1.96", "C 3.23 0.09 -1.95", "C -0.15 0.09 -1.96"]}, "Bader_charges_and_volumes_in_r²SCAN": "Ge +1.53 e and 10.0 Å³; the perfect host's C -2.89 e and 16.4 Å³; the perfect host's Si +2.89 e and 4.2 Å³", "elastic_dipole_eV": {"r²SCAN": [4.8, 4.8, 17.5, 0.8, 0.3, 0.4], "HSE06": [5.5, 5.3, 17.7, 0.9, 0.3, 0.4], "PBEsol": [4.6, 3.8, 15.8, 0.9, 0.9, 0.5]}, "relaxation_volume_Å3": {"r²SCAN": 6.4, "HSE06": 6.6, "PBEsol": 5.9}, "relaxation_volume_with_the_Fermi_level_at_the_conduction_band_Å3": {"r²SCAN": 5.7, "HSE06": 5.8, "PBEsol": 5.5}}, "saddle": {"charge": -2, "net_spin_μB": 2, "structure_in_r²SCAN": {"point_group_within_0.04_Å": "1", "in_words": "One Ge has 4 C at 1.94 to 1.99 Å, and lies on a site of Si, which in the perfect crystal has 4 neighbours at a mean 1.89 Å. One Si lies between the sites, with 1 C at 1.76 Å. A site of Si, which in the perfect crystal has 4 neighbours at a mean 1.89 Å, is empty, with 4 C at 1.92 to 2.09 Å from its middle. A site of Si, which in the perfect crystal has 4 neighbours at a mean 1.89 Å, is empty, with 4 C at 1.90 to 2.08 Å from its middle. The largest moments, in μB, are 0.52 on C, 0.48 on C and 0.21 on C.", "nearest_atoms_Å": ["Si 0.37 -0.71 -0.42", "Ge -1.12 1.38 1.79", "C 0.39 0.73 -1.43", "C -1.03 -0.46 1.20", "C 1.78 -2.16 -1.29", "C -1.04 -2.17 -1.30", "C 1.79 -0.38 1.25", "C 0.43 2.38 1.17", "C -2.73 2.34 1.18", "C -1.15 1.44 3.79", "C -2.85 0.66 -1.39", "C 3.61 0.67 -1.39"]}, "Bader_charges_and_volumes_in_r²SCAN": "Ge +1.53 e and 10.2 Å³; Si +2.58 e and 5.6 Å³", "elastic_dipole_eV": {"r²SCAN": [-10.0, 15.9, 17.3, -5.2, 0.6, 0.9], "HSE06": [-10.2, 16.6, 17.4, -5.3, 0.6, 0.8], "PBEsol": [-10.9, 13.3, 16.3, -4.7, 0.6, 1.0]}, "relaxation_volume_Å3": {"r²SCAN": 5.5, "HSE06": 5.5, "PBEsol": 4.5}, "relaxation_volume_with_the_Fermi_level_at_the_conduction_band_Å3": {"r²SCAN": 4.8, "HSE06": 4.8, "PBEsol": 4.2}}, "hop": {"largest_moves_between_its_ends": "Si by (-3.0, 0.0, 0.0) Å", "barrier_eV": {"r²SCAN": 3.09, "HSE06": 3.09, "PBEsol": 2.83}, "migration_dipole_eV": {"r²SCAN": [-14.9, 11.1, -0.2, -5.2, 0.6, 0.9], "HSE06": [-15.6, 11.2, -0.3, -5.3, 0.6, 0.8], "PBEsol": [-15.2, 9.1, 0.4, -4.7, 0.6, 1.0]}, "migration_volume_Å3": {"r²SCAN": -0.9, "HSE06": -1.1, "PBEsol": -1.4}, "slopes_of_the_barrier": {"meV_per_%_of_biaxial_strain": {"(0 0 1)": {"r²SCAN": 37, "HSE06": 44, "PBEsol": 62}}, "meV_per_%_of_strain_under_uniaxial_stress": {"[1 0 0]": {"r²SCAN": 171, "HSE06": 179, "PBEsol": 172}, "[1 1 0]": {"r²SCAN": -73, "HSE06": -72, "PBEsol": -60}, "[0 1 0]": {"r²SCAN": -54, "HSE06": -55, "PBEsol": -39}}}, "classical_rates_with_an_assumed_prefactor_of_1e13_per_s": {"at_400_°C": {"log10_of_hops_per_s": {"r²SCAN": -10.1, "HSE06": -10.1, "PBEsol": -8.2}, "factor_at_1_GPa_of_pressure": {"r²SCAN": 1.1, "HSE06": 1.1, "PBEsol": 1.2}, "range_of_the_methods_in_decades": 1.9}, "at_1000_°C": {"log10_of_hops_per_s": {"r²SCAN": 0.8, "HSE06": 0.8, "PBEsol": 1.8}, "factor_at_1_GPa_of_pressure": {"r²SCAN": 1.1, "HSE06": 1.1, "PBEsol": 1.1}, "range_of_the_methods_in_decades": 1.0}}}, "agreement_of_the_methods": "Each of the defect's volumes and slopes has 3 methods. Of the 9 that aren't close to zero, they agree on every sign, and their range is a median 17% of the largest size.", "series_in_r²SCAN": {"hydrostatic_pressure": {"volume_change_%": [-1.5, 0.0, 1.5], "pressure_GPa": [3.51, 0.0, -3.3], "lowest_form": {"mean_distance_from_Ge_to_its_4_nearest_C_Å": [1.947, 1.957, 1.967], "mean_distance_from_an_empty_site_of_Si_to_its_neighbours_Å": [2.033, 2.06, 2.087]}, "saddle": {"mean_distance_from_Ge_to_its_4_nearest_C_Å": [1.952, 1.962, 1.972], "mean_distance_from_an_empty_site_of_Si_to_its_neighbours_less_any_that_has_left_its_site_Å": [1.967, 1.986, 2.005]}, "barrier_eV": [3.066, 3.087, 3.105]}, "biaxial_strain_on_(0 0 1)": {"strain_%": [-2.0, -1.0, 0.0, 1.0, 2.0], "stress_GPa": [-13.58, -6.51, 0.0, 5.98, 11.45], "volume_change_per_unit_strain": 1.82, "lowest_form": {"mean_distance_from_Ge_to_its_4_nearest_C_Å": [1.934, 1.945, 1.957, 1.969, 1.982], "mean_distance_from_an_empty_site_of_Si_to_its_neighbours_Å": [1.987, 2.024, 2.06, 2.096, 2.13]}, "saddle": {"mean_distance_from_Ge_to_its_4_nearest_C_Å": [1.938, 1.95, 1.962, 1.974, 1.987], "mean_distance_from_an_empty_site_of_Si_to_its_neighbours_less_any_that_has_left_its_site_Å": [1.938, 1.962, 1.986, 2.011, 2.036]}, "barrier_eV": [3.016, 3.052, 3.087, 3.126, 3.168]}, "uniaxial_stress_along_[1 0 0]_unless_another_is_named": {"strain_%": [-1.0, 0.0, 1.0], "stress_GPa": [-5.12, 0.0, 4.86], "volume_change_per_unit_strain": 0.73, "lowest_form": {"direction": ["[0 1 0]", null, "[1 1 0]"], "mean_distance_from_Ge_to_its_4_nearest_C_Å": [1.953, 1.957, 1.962], "mean_distance_from_an_empty_site_of_Si_to_its_neighbours_Å": [2.047, 2.06, 2.075]}, "saddle": {"direction": ["[1 0 0]", null, "[1 1 0]"], "mean_distance_from_Ge_to_its_4_nearest_C_Å": [1.958, 1.962, 1.967], "mean_distance_from_an_empty_site_of_Si_to_its_neighbours_less_any_that_has_left_its_site_Å": [1.975, 1.986, 1.995]}, "barrier_eV": [2.919, 3.087, 3.019]}}, "run_times": ["r²SCAN relaxation and search for lower states of the perfect supercell, in the DFT code (160 atoms): 68 s on 8 vCPUs (AMD EPYC).", "r²SCAN relaxation and search for lower states, in the DFT code (159 atoms): 655 s on 8 vCPUs (Intel Xeon).", "r²SCAN relaxations and searches for lower states under strain of the perfect supercell, in the DFT code, 5 runs (160 atoms): 83 to 167 s each on 8 vCPUs (AMD EPYC).", "r²SCAN relaxations and searches for lower states under strain, in the DFT code (159 atoms): 1,080 s on 8 vCPUs (AMD EPYC).", "r²SCAN saddle search and search for lower states, in the DFT code (159 atoms): 780 s on 8 vCPUs (AMD EPYC).", "r²SCAN saddle searches and searches for lower states under strain, in the DFT code (159 atoms): 1,800 s on 8 vCPUs (Intel Xeon).", "HSE06 relaxation and search for lower states of the perfect supercell, in the DFT code (160 atoms): 23 s on one H100.", "HSE06 relaxation and search for lower states, in the DFT code (159 atoms): 24 s on one H200.", "HSE06 saddle search and search for lower states, in the DFT code (159 atoms): 19 s on one H200.", "PBEsol relaxation and search for lower states of the perfect supercell, in the DFT code (160 atoms): 33 s on 8 vCPUs (AMD EPYC).", "PBEsol relaxation and search for lower states, in the DFT code (159 atoms): 140 s on 8 vCPUs (Intel Xeon).", "PBEsol saddle search and search for lower states, in the DFT code (159 atoms): 171 s on 8 vCPUs (Intel Xeon)."]}